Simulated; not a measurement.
{"reaction": "Cr(C2Me2)(CO)5 → Cr(C2Me2)(CO)4 + CO", "what": "Loss of CO from (2-butyne)pentacarbonylchromium as a neutral molecule, in the gas", "ligands": {"C2Me2": "2-butyne", "CO": "carbonyl"}, "about": "Each species is calculated as one uncharged molecule in vacuum, in its lowest form found, whatever its form in a real solid, liquid or vapour. Molecules are chosen to fill series, and some have never been made.", "series": ["Loss of CO from M(C2Me2)(CO)5 as a neutral molecule, in the gas", "Loss of CO from Cr(CO)5Z (Z neutral) as a neutral molecule, in the gas"], "method": {"program": "The DFT code, in Gaussian basis sets, with all electrons and scalar relativity (X2C).", "structures": "Shapes, conformers and spins were searched with the learned potential OrbMol-v2. The lowest few of each spin were then relaxed in PBE0-D3(BJ), which also gave the harmonic vibrations. That used x2c-TZVPPall on C and H, and the energies' basis on other atoms.", "energies": "Single points on those structures, each with a search for lower electronic states, in x2c-TZVPPall (quadruple zeta from K on) with added diffuse functions, and with no counterpoise correction. Open shells are unrestricted, and so is a singlet where that lowers it. Each species has the spin that is lowest in ωB97M-V, which is the main method. ωB97M(2) is a double hybrid. Its second-order term can fail badly for a partly filled d shell, above all in the first row.", "CCSD(T)": "On restricted Hartree–Fock orbitals, in x2c-TZVPPall, plus MP2's change on going to x2c-QZVPPall with added diffuse functions. Hf to Hg instead have cc-pwCVTZ-PP and cc-pwCVQZ-PP, with core potentials. The valence is correlated, with any shells just under it, and the rest is frozen. It isn't extrapolated to a complete basis.", "thermal_terms": "An ideal gas at 1 bar, of rigid rotors with PBE0-D3(BJ)'s unscaled harmonic vibrations. The entropy of modes under about 100 cm⁻¹ is damped by Grimme's formula. Only one conformer counts, so entropies and free energies of floppy molecules are rough. All the methods share these terms, and the spin–orbit shift.", "charges_and_bond_orders": "Intrinsic charges and spin populations come from the DFT code's own form of intrinsic atomic orbitals, and bond orders are Wiberg–Mayer indices in similar orbitals.", "spin_orbit_coupling": "Only degenerate radicals' first-order lowering is counted, from their PBE0 orbitals, or for a free atom from the DFT code's built-in PBE atom."}, "check_against_measurements": "On 25 measured binding enthalpies of neutral ligands (mostly CO on transition metals, and amines and ethers on group 13), ωB97M-V is off by a mean of 13 kJ/mol (12%), and misses the marks that were set beforehand. Its changes between like molecules are 52% off, and 23 of the 27 clear ones have the right sign. The other methods' mean errors are PBE0-D3(BJ) 14% (a miss), r²SCAN-D4 17% (a miss), ωB97M(2) 27% (a miss), CCSD(T) 9.9% on 18. CCSD(T)'s leaves out 2 cases with a free Cu atom or opposed spins, withheld by a rule made after this check showed that such values can be far off.", "check_of_the_search": "Of 139 random reactions that were searched again, with 2.5 times the effort and other random starts, 0 of 263 species and 2 of 32 saddles came out over 4 kJ/mol lower. The largest fall in a barrier was 41 kJ/mol (13%). The reaction enthalpies moved by a mean of 0.1 kJ/mol (0.04%). That leaves out 1 whose repeat hadn't ended.", "doubts": ["Some of these results are doubtful; see the notes after them."], "products_less_reactants": {"enthalpy_at_298_K_kJ_per_mol": {"ωB97M-V": 58.2, "PBE0-D3(BJ)": 70.9, "r²SCAN-D4": 76.8, "ωB97M(2)": 75.4, "CCSD(T)": 64.1}, "agreement": "The 5 values agree on its sign. They span 19 kJ/mol, or 32% of ωB97M-V's.", "its_parts_kJ_per_mol": {"ωB97M-V electronic energy": 68.0, "spin–orbit shift": 0.0, "PBE0-D3(BJ) zero-point energy": -12.4, "heating to 298 K": 2.6}, "PBE0-D3(BJ)_entropy_at_298_K_J_per_mol_K": 148, "ωB97M-V_Gibbs_energy_at_1_bar_kJ_per_mol": {"298 K": 14, "500 K": -16, "700 K": -46}, "D3(BJ)_dispersion's_part_of_PBE0's_value_kJ_per_mol": 13.1}, "the_broken_bond_in_PBE0-D3(BJ)": {"ligand": "CO", "distances_Å": {"Cr–C": 1.886}, "bond_order": 0.79, "relaxed_force_constant_N_per_m": 232, "ligand's_intrinsic_charge_e": -0.08, "ligand's_Bader_charge_e": -0.23, "electronic_energy_to_part_the_unrelaxed_fragments_kJ_per_mol": 185, "their_relaxation_afterwards_kJ_per_mol": {"the rest": -103, "the ligand": -2}}, "repeat_with_ωB97M-V's_structures": {"reaction": {"enthalpy_at_298_K_kJ_per_mol": {"ωB97M-V": 62.1, "PBE0-D3(BJ)": 70.2, "r²SCAN-D4": 81.3, "ωB97M(2)": 81.1}, "change_from_the_first_kJ_per_mol": {"ωB97M-V electronic energy": 0.5, "zero-point energy": 4.6}}}, "ceilings_on_the_rate": {"method": "A rough ceiling, as no path was searched: the equilibrium constant, times the rate at which the two products would rejoin if every collision of hard spheres 5 Å across did so, and at most kT/h. A barrier to rejoining, a change of spin or the need to line up makes the real rate lower, perhaps by powers of ten. It's the forward rate alone, in the high-pressure limit, so a small molecule at a reactor's pressure can be far slower, and a surface far faster. The rates aren't checked against measurements, and an error of 10 kJ/mol changes one 8-fold at 300 °C. The methods share their entropies, whose error can be tenfold too, and isn't in the spread.", "200 °C": {"log10_of_the_rate_per_s": {"ωB97M-V": 11.3, "PBE0-D3(BJ)": 9.9, "r²SCAN-D4": 9.2, "ωB97M(2)": 9.4, "CCSD(T)": 10.6}, "spread_across_methods_in_powers_of_ten": 2.1, "in_ωB97M-V": {"set_by": "the products' parting", "ΔH_kJ_per_mol": 57, "log10_of_the_prefactor_of_exp(−ΔH/RT)_per_s": 17.6}}, "300 °C": {"log10_of_the_rate_per_s": {"ωB97M-V": 12.3, "PBE0-D3(BJ)": 11.2, "r²SCAN-D4": 10.6, "ωB97M(2)": 10.8, "CCSD(T)": 11.8}, "spread_across_methods_in_powers_of_ten": 1.7, "in_ωB97M-V": {"set_by": "the products' parting", "ΔH_kJ_per_mol": 57, "log10_of_the_prefactor_of_exp(−ΔH/RT)_per_s": 17.5}}, "400 °C": {"log10_of_the_rate_per_s": {"ωB97M-V": 13.1, "PBE0-D3(BJ)": 12.1, "r²SCAN-D4": 11.6, "ωB97M(2)": 11.7, "CCSD(T)": 12.6}, "spread_across_methods_in_powers_of_ten": 1.4, "in_ωB97M-V": {"set_by": "the products' parting", "ΔH_kJ_per_mol": 56, "log10_of_the_prefactor_of_exp(−ΔH/RT)_per_s": 17.4}}}, "species": [{"species": "Cr(C2Me2)(CO)5", "name": "(2-butyne)pentacarbonylchromium", "formula": "C9H6CrO5", "spin": "singlet", "spins_tried": ["singlet", "triplet", "quintet"], "starts_relaxed": {"by the learned potential": 34, "by DFT, until clearly higher": 4}, "in_PBE0-D3(BJ)": {"bonds_to_the_centre": [{"ligand": "C2Me2", "count": 1, "binds": "by 2 of its 2 possible donor atoms", "distances_Å": {"Cr–C": [2.447, 2.447]}, "sum_of_those_bonds'_orders": 0.34, "ligand's_intrinsic_charge_e": 0.07}, {"ligand": "CO", "count": 4, "distances_Å": {"Cr–C": 1.886}, "bond_order": 0.79, "relaxed_force_constant_N_per_m": 232, "ligand's_intrinsic_charge_e": -0.08}, {"ligand": "CO", "count": 1, "distances_Å": {"Cr–C": 1.835}, "bond_order": 0.97, "relaxed_force_constant_N_per_m": 298, "ligand's_intrinsic_charge_e": -0.09}], "angles_degrees": {"C–Cr–C": [87, 89, 91, 174, 178], "C–Cr–C2Me2": [89, 93, 180]}, "centre's_charge_e": {"intrinsic": 0.37, "Bader": 1.15}, "dipole_moment_D": 4.49, "highest_filled_level_eV": -6.38, "orbital_gap_eV": 4.86, "zero_point_energy_kJ_per_mol": 345.2, "entropy_at_298_K_J_per_mol_K": 551, "strongest_harmonic_infrared_bands_[cm⁻¹,km/mol]": [[701, 272], [1167, 87], [2058, 2775], [2065, 1878], [2170, 157]], "atoms_Å": "Cr 0.000 0.000 0.000; C -1.948 2.157 1.808; C -0.970 2.126 0.728; C -0.192 2.434 -0.163; C 0.591 3.169 -1.147; H -1.575 1.651 2.700; H -2.879 1.672 1.513; H -2.167 3.194 2.068; H 0.276 4.215 -1.152; H 1.656 3.132 -0.914; H 0.454 2.765 -2.151; C -0.510 0.125 -1.812; O -0.812 0.188 -2.909; C -1.735 -0.593 0.424; O -2.767 -1.012 0.672; C 1.782 0.410 -0.446; O 2.873 0.598 -0.721; C 0.449 -1.765 -0.220; O 0.730 -2.867 -0.358; C 0.496 -0.069 1.818; O 0.797 -0.127 2.917"}}, {"species": "Cr(C2Me2)(CO)4", "name": "(2-butyne)tetracarbonylchromium", "formula": "C8H6CrO4", "spin": "singlet", "spins_tried": ["singlet", "triplet", "quintet"], "starts_relaxed": {"by the learned potential": 56, "by DFT, until clearly higher": 6}, "in_PBE0-D3(BJ)": {"bonds_to_the_centre": [{"ligand": "C2Me2", "count": 1, "binds": "by 2 of its 2 possible donor atoms", "distances_Å": {"Cr–C": [1.963, 1.964]}, "sum_of_those_bonds'_orders": 1.08, "ligand's_intrinsic_charge_e": -0.17}, {"ligand": "CO", "count": 2, "distances_Å": {"Cr–C": 1.848}, "bond_order": 0.94, "relaxed_force_constant_N_per_m": 273, "ligand's_intrinsic_charge_e": -0.1}, {"ligand": "CO", "count": 2, "distances_Å": {"Cr–C": 1.862}, "bond_order": 0.77, "relaxed_force_constant_N_per_m": 269, "ligand's_intrinsic_charge_e": -0.07}], "angles_degrees": {"C–Cr–C": [85, 101, 166], "C–Cr–C2Me2": [97, 129]}, "centre's_charge_e": {"intrinsic": 0.51, "Bader": 1.2}, "dipole_moment_D": 4.03, "highest_filled_level_eV": -6.39, "orbital_gap_eV": 4.38, "zero_point_energy_kJ_per_mol": 319.4, "entropy_at_298_K_J_per_mol_K": 502, "strongest_harmonic_infrared_bands_[cm⁻¹,km/mol]": [[690, 117], [718, 103], [2056, 1425], [2075, 1886], [2148, 445]], "atoms_Å": "Cr 0.000 0.000 0.000; C -1.436 1.131 -2.726; C -1.234 0.793 -1.305; C -1.769 0.842 -0.136; C -2.965 1.268 0.613; H -1.380 0.235 -3.347; H -2.405 1.607 -2.887; H -0.653 1.805 -3.076; H -2.698 1.989 1.388; H -3.706 1.723 -0.047; H -3.425 0.418 1.121; C 1.542 0.765 0.673; O 2.466 1.306 1.073; C 0.354 -1.798 0.237; O 0.504 -2.925 0.353; C 0.957 -0.174 -1.588; O 1.525 -0.271 -2.573; C -0.579 -0.033 1.769; O -0.954 -0.044 2.847"}}, {"species": "CO", "name": "carbon monoxide", "formula": "CO", "smiles": "[C-]#[O+]", "spin": "singlet"}], "notes_on_the_results": {"doubts": ["The DFT code warned of Cr(C2Me2)(CO)5 in CCSD(T) (failed full ci check), so that method's value is less sure."]}, "run_times": ["search over shapes, conformers and spins, with the learned potential OrbMol-v2, 3 runs (2 to 21 atoms): 11 to 218 s each on 4 vCPUs (AMD EPYC, Intel Xeon).", "PBE0-D3(BJ) relaxations and vibrations, in the DFT code (21 atoms): 1,094 s on 16 vCPUs (AMD EPYC).", "single points in four functionals, with PBE0's charges and bond orders, in the DFT code, 2 runs (21 atoms): 161 to 221 s each on 16 vCPUs (AMD EPYC).", "PBE0-D3(BJ) relaxations and vibrations, in the DFT code (19 atoms): 2,301 s on 8 vCPUs (AMD EPYC).", "single points in four functionals, with PBE0's charges and bond orders, in the DFT code, 2 runs (19 atoms): 520 to 524 s each on 8 vCPUs (AMD EPYC).", "PBE0-D3(BJ) relaxations and vibrations, in the DFT code (2 atoms): 6 s on 4 vCPUs (AMD EPYC).", "single points in four functionals, with PBE0's charges and bond orders, in the DFT code, 2 runs (2 atoms): 9 to 10 s each on 4 vCPUs (AMD EPYC).", "CCSD(T) in a triple-zeta basis, and MP2 in a quadruple-zeta one, in the DFT code, 2 runs (19 to 21 atoms): 34 to 61 s each on one H200.", "CCSD(T) in a triple-zeta basis, and MP2 in a quadruple-zeta one, in the DFT code (2 atoms): 3 s on 4 vCPUs (AMD EPYC).", "PBE0-D3(BJ) single points of the two unrelaxed fragments, in the DFT code (19 atoms): 93 s on 8 vCPUs (AMD EPYC).", "ωB97M-V relaxation and vibrations, in the DFT code, 2 runs (19 to 21 atoms): 525 to 617 s each on 16 vCPUs (AMD EPYC, Intel Xeon).", "ωB97M-V relaxation and vibrations, in the DFT code (2 atoms): 14 s on 4 vCPUs (AMD EPYC)."]}